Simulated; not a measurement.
{"material": "amorphous SiO₂/largely crystalline HfO₂ with an oxide layer of 75% Y and 25% Ge", "family": "dipole layers between amorphous silica and largely crystalline hafnia", "design": {"dopant": "Y", "codopant": "Ge", "share": 25}, "added_cations_1e14_per_cm2": {"Ge": 1.81, "Y": 5.44}, "method": "Learned potentials made this structure. NEP89 quenched the two films, and PET-MAD relaxed them, and then, with every mass set to 25 u, melted the middle of the stack at 5000 K, held it at 3200 K for 4.5 ps, cooled it to 1400 K in 9 ps and then to 100 K, and relaxed it. r²SCAN at 500 eV (PAW, Γ point, dipole correction) then relaxed it for up to 12 steps, towards 0.12 eV/Å. Atoms tagged 0 stayed where the potentials put them, and those tagged 2 moved as one body. The undoped stacks' and crystalline oxides' values were calculated beforehand in the DFT code, with the same PAW files. A threshold shift is the vacuum step of a blank, which is the same stack with a layer of HfO₂, less this stack's.", "check_against_measurements": "This method missed its check: for six elements, differences between mean shifts were 0.32 V off, where 0.25 was allowed and predicting no change gives 0.44. That supports a large change's direction, and not its size. The other quantities are unchecked. No measured shift was compared for Ge. Measured with Y alone, in other stacks: −0.14 V for 0.1 nm of its oxide, and −0.22 V for 0.7 nm (Zheng et al., IEEE Transactions on Electron Devices, 2022).", "limits": "There is no silicon channel, gate metal or fixed charge, and the layer was put at the interface by hand. The potentials have no explicit long-range electrostatics. PET-MAD's energies favour large dipoles more than r²SCAN's do, so it probably exaggerates differences between layers. The slab's free faces can set its gap. The melt's height is fixed by an assumed volume for each oxide, which the added thickness mostly repeats.", "note": "This is one small glass. Its step scatters from glass to glass by 0.6 to 1.2 V, depending on the layer, so only the mean of many is a prediction. A state's shares are as the DFT code divides it among the atoms, and another division would give other shares.", "zero_of_the_shifts": "The blank only adds HfO₂ to HfO₂, which should shift nothing, yet its vacuum step lies 0.26 ± 0.05 V from that of the stack with no layer, for an unknown cause. So the zero of these shifts is unsure by about that much, and those from the blank were mostly more negative than the measured ones.", "threshold_shift_of_all_cells_V": {"mean": -0.322, "standard_error": 0.075, "cells": 128, "mean_from_the_stack_with_no_layer": -0.057}, "r2SCAN": {"vacuum_step_hafnia_less_silica_eV": -1.13, "slab_gap_eV": 4.075, "highest_filled_state_shares": {"Si": 0.0, "O": 0.95, "Hf": 0.04, "Ge": 0.0, "Y": 0.01}, "lowest_empty_state_shares": {"Si": 0.0, "O": 0.43, "Hf": 0.5, "Ge": 0.07, "Y": 0.0}, "threshold_shift_V": -0.653, "largest_force_left_eV_per_angstrom": 0.087, "dopants": {"Ge": {"effective_coordination_number": 4.65, "oxygen_bond_angstrom": 1.822, "share_of_its_oxygens_on_Si": 0.0, "share_of_its_oxygens_on_Hf": 1.0}, "Y": {"effective_coordination_number": 5.11, "oxygen_bond_angstrom": 2.271, "share_of_its_oxygens_on_Si": 0.35, "share_of_its_oxygens_on_Hf": 0.78}}, "Si_O_Si_bridges": 42, "oxygens_on_one_Si": 12, "O_O_bonds": 0}, "structure_from_the_learned_potentials": {"cell_angstrom": [10.5, 10.5, 29.0], "elements": "Si Si Si O O Si O Si O O O O O Si O Si O Si O O O Si O O Si O O O O O Si Si Si O Si Si O Si O O O O Si O Si O O O O O Si Si O O O Si Si O O O Si O O Si O O O O O O O O O O Hf O Hf Hf Hf O O Hf O O O O O O Hf Hf O Hf Hf O O Hf Hf O O Hf Hf Hf O O O Hf O Hf O Hf Hf O O O O O Hf O O Hf O O O O O O O O O O Hf O O O O O Hf O O Hf O O O Hf O Ge Y O O Y O O O Y O O Y O O Ge Y Y O O O", "tags": "011111111000010101011101111100100011001111100111110000000001000010010111211122221121122112212122121221212111221211121122111121211211222121222221111111111111111111111", "positions_angstrom": [[6.223, 4.49, 6.473], [6.152, 3.953, 9.59], [8.424, 2.798, 10.922], [2.566, 2.529, 11.707], [10.281, 7.323, 13.862], [1.711, 5.615, 10.731], [1.043, 4.829, 9.456], [10.088, 7.025, 12.26], [0.597, 5.764, 11.935], [4.187, 0.811, 5.822], [7.568, 8.087, 5.924], [6.368, 3.982, 8.001], [7.666, 4.291, 5.725], [6.173, 7.194, 13.866], [9.73, 7.758, 7.405], [5.574, 1.898, 13.496], [4.166, 2.169, 8.017], [5.868, 9.54, 11.944], [9.373, 4.705, 7.659], [8.675, 1.448, 11.705], [8.729, 5.34, 16.327], [3.361, 10.402, 11.536], [4.89, 8.663, 6.278], [4.332, 9.101, 11.713], [0.162, 1.756, 16.516], [6.675, 5.294, 10.399], [8.584, 6.608, 11.829], [6.638, 9.522, 10.528], [3.679, 10.112, 8.116], [10.27, 10.38, 7.133], [6.929, 9.449, 8.946], [9.988, 9.17, 8.147], [6.169, 7.696, 6.733], [6.127, 0.39, 8.298], [7.481, 5.424, 11.813], [3.791, 3.51, 11.373], [9.416, 6.224, 5.376], [9.2, 7.764, 5.87], [9.566, 3.23, 9.866], [3.053, 4.996, 11.443], [2.017, 9.811, 10.901], [0.026, 8.253, 11.275], [1.306, 8.536, 10.274], [8.571, 9.499, 8.824], [10.389, 3.931, 8.672], [6.48, 5.763, 13.069], [7.019, 2.697, 10.122], [8.238, 4.013, 12.035], [2.102, 7.122, 10.233], [4.404, 2.16, 14.611], [9.216, 4.729, 6.029], [3.746, 9.859, 6.496], [6.428, 7.874, 8.357], [5.076, 3.48, 5.868], [2.205, 9.547, 5.955], [0.645, 10.102, 5.8], [0.906, 2.618, 6.13], [0.977, 9.071, 8.767], [0.717, 1.18, 5.328], [4.612, 3.674, 9.996], [3.995, 2.358, 6.396], [5.842, 6.102, 6.435], [2.51, 2.918, 6.004], [4.596, 0.791, 8.779], [4.167, 0.808, 10.365], [0.59, 2.769, 7.75], [10.373, 3.712, 5.453], [2.944, 0.331, 13.06], [10.183, 8.895, 5.104], [4.614, 6.991, 14.31], [5.744, 0.544, 12.593], [5.034, 3.232, 12.513], [9.881, 4.666, 22.073], [8.971, 8.685, 19.861], [9.088, 1.235, 13.639], [0.92, 5.991, 20.232], [1.132, 0.531, 22.366], [6.381, 8.44, 23.463], [2.877, 3.193, 23.466], [6.381, 9.913, 22.074], [2.233, 3.954, 14.27], [10.203, 2.009, 19.716], [6.38, 1.941, 21.881], [1.195, 0.8, 20.335], [6.586, 3.689, 18.506], [4.629, 1.896, 23.838], [1.131, 1.901, 23.839], [4.705, 0.738, 20.214], [6.168, 2.057, 19.737], [9.881, 3.195, 23.466], [2.882, 9.916, 22.08], [2.796, 6.921, 19.739], [6.378, 3.192, 23.465], [0.491, 3.352, 16.698], [1.131, 7.149, 23.839], [9.884, 8.444, 23.468], [7.609, 9.798, 19.018], [2.881, 1.944, 21.88], [3.426, 7.96, 18.188], [4.631, 0.529, 22.365], [4.628, 5.778, 22.359], [1.837, 9.202, 17.663], [6.384, 7.19, 21.876], [6.1, 8.637, 19.494], [8.127, 1.897, 23.837], [1.739, 2.067, 13.532], [4.524, 3.282, 20.051], [2.974, 1.852, 19.634], [8.132, 7.146, 23.832], [1.13, 5.783, 22.363], [4.622, 4.445, 18.263], [1.127, 4.343, 23.892], [6.989, 1.946, 14.302], [8.356, 10.023, 14.469], [3.883, 2.654, 17.726], [4.629, 4.338, 23.887], [8.049, 5.091, 18.173], [2.752, 5.284, 18.622], [9.887, 1.946, 21.882], [2.882, 8.442, 23.465], [0.987, 5.923, 16.523], [8.074, 9.272, 17.162], [1.175, 8.303, 19.442], [8.136, 0.986, 20.193], [8.129, 4.339, 23.888], [9.433, 3.812, 18.953], [9.883, 9.916, 22.079], [2.719, 0.368, 18.191], [6.526, 8.425, 12.885], [6.38, 4.663, 22.073], [0.742, 4.834, 18.178], [0.357, 8.947, 16.311], [4.632, 7.144, 23.832], [2.88, 7.193, 21.879], [9.892, 7.195, 21.88], [6.689, 0.92, 18.045], [8.13, 5.778, 22.361], [1.485, 1.195, 15.625], [2.878, 4.666, 22.077], [8.131, 0.528, 22.366], [4.633, 9.586, 23.89], [8.129, 9.588, 23.891], [1.133, 9.592, 23.896], [7.364, 0.29, 15.99], [4.724, 6.147, 20.198], [10.153, 7.414, 19.925], [4.22, 4.685, 14.455], [2.972, 9.221, 15.937], [10.424, 1.032, 17.96], [3.841, 0.879, 16.337], [4.584, 5.262, 16.425], [5.554, 10.009, 15.93], [0.369, 0.39, 13.355], [0.236, 4.746, 14.926], [6.311, 6.364, 18.141], [1.374, 3.148, 19.369], [4.937, 7.747, 16.458], [10.392, 2.875, 13.696], [6.959, 7.38, 15.257], [6.331, 6.956, 19.894], [9.106, 7.591, 16.042], [1.348, 9.313, 14.411], [7.819, 5.991, 20.205], [9.213, 1.586, 15.788], [9.708, 6.51, 18.422]]}, "structure_after_r2SCAN": {"cell_angstrom": [10.5, 10.5, 29.0], "elements": "Si Si Si O O Si O Si O O O O O Si O Si O Si O O O Si O O Si O O O O O Si Si Si O Si Si O Si O O O O Si O Si O O O O O Si Si O O O Si Si O O O Si O O Si O O O O O O O O O O Hf O Hf Hf Hf O O Hf O O O O O O Hf Hf O Hf Hf O O Hf Hf O O Hf Hf Hf O O O Hf O Hf O Hf Hf O O O O O Hf O O Hf O O O O O O O O O O Hf O O O O O Hf O O Hf O O O Hf O Ge Y O O Y O O O Y O O Y O O Ge Y Y O O O", "tags": "011111111000010101011101111100100011001111100111110000000001000010010111211122221121122112212122121221212111221211121122111121211211222121222221111111111111111111111", "positions_angstrom": [[6.223, 4.49, 6.473], [6.184, 3.952, 9.576], [8.429, 2.763, 10.889], [2.614, 2.546, 11.555], [10.43, 7.404, 13.735], [1.763, 5.612, 10.673], [1.067, 4.827, 9.417], [10.147, 7.021, 12.178], [0.657, 5.759, 11.883], [4.187, 0.811, 5.822], [7.568, 8.087, 5.924], [6.368, 3.982, 8.001], [7.666, 4.291, 5.725], [6.212, 7.219, 13.731], [9.73, 7.758, 7.405], [5.743, 1.974, 13.39], [4.166, 2.169, 8.017], [5.943, 9.577, 11.902], [9.373, 4.705, 7.659], [8.74, 1.391, 11.608], [9.077, 5.561, 16.092], [3.429, 10.396, 11.519], [4.89, 8.663, 6.278], [4.408, 9.112, 11.707], [0.363, 1.802, 16.36], [6.746, 5.284, 10.36], [8.641, 6.545, 11.849], [6.674, 9.564, 10.485], [3.679, 10.112, 8.116], [10.27, 10.38, 7.133], [6.934, 9.458, 8.915], [9.988, 9.17, 8.147], [6.169, 7.696, 6.733], [6.127, 0.39, 8.298], [7.521, 5.381, 11.786], [3.842, 3.536, 11.297], [9.416, 6.224, 5.376], [9.2, 7.764, 5.87], [9.571, 3.253, 9.866], [3.108, 5.022, 11.394], [2.072, 9.742, 10.963], [0.014, 8.218, 11.147], [1.345, 8.523, 10.241], [8.571, 9.499, 8.824], [10.389, 3.931, 8.672], [6.48, 5.749, 12.998], [7.018, 2.669, 10.098], [8.221, 3.947, 12.028], [2.153, 7.119, 10.179], [4.671, 2.32, 14.556], [9.216, 4.729, 6.029], [3.746, 9.859, 6.496], [6.428, 7.874, 8.357], [5.076, 3.48, 5.868], [2.205, 9.547, 5.955], [0.645, 10.102, 5.8], [0.906, 2.618, 6.13], [0.977, 9.071, 8.767], [0.717, 1.18, 5.328], [4.629, 3.721, 9.912], [3.995, 2.358, 6.396], [5.842, 6.102, 6.435], [2.51, 2.918, 6.004], [4.596, 0.791, 8.779], [4.195, 0.805, 10.354], [0.59, 2.769, 7.75], [10.373, 3.712, 5.453], [3.086, 0.405, 13.027], [10.183, 8.895, 5.104], [4.649, 7.099, 14.159], [5.837, 0.577, 12.545], [5.116, 3.244, 12.381], [10.301, 4.788, 21.867], [9.324, 8.74, 19.616], [9.247, 1.212, 13.524], [1.349, 6.081, 20.053], [1.552, 0.653, 22.16], [6.801, 8.561, 23.257], [3.297, 3.315, 23.259], [6.801, 10.035, 21.868], [2.368, 3.934, 14.095], [10.573, 2.11, 19.525], [6.801, 2.063, 21.674], [1.592, 0.916, 20.138], [6.975, 3.812, 18.286], [5.049, 2.018, 23.632], [1.551, 2.023, 23.632], [5.123, 0.858, 20.004], [6.568, 2.206, 19.547], [10.301, 3.317, 23.259], [3.302, 10.038, 21.873], [3.181, 7.03, 19.554], [6.798, 3.314, 23.259], [0.661, 3.393, 16.533], [1.551, 7.271, 23.633], [10.304, 8.566, 23.261], [7.954, 9.896, 18.877], [3.301, 2.065, 21.674], [3.684, 8.118, 18.009], [5.051, 0.651, 22.159], [5.049, 5.9, 22.152], [2.04, 9.332, 17.514], [6.804, 7.312, 21.67], [6.444, 8.744, 19.335], [8.547, 2.018, 23.63], [1.804, 2.118, 13.382], [4.923, 3.396, 19.848], [3.364, 1.945, 19.429], [8.552, 7.268, 23.626], [1.55, 5.904, 22.156], [5.006, 4.54, 18.063], [1.547, 4.465, 23.686], [7.188, 1.958, 14.158], [8.542, 9.98, 14.419], [4.225, 2.741, 17.545], [5.05, 4.459, 23.68], [8.45, 5.224, 17.961], [3.16, 5.387, 18.46], [10.307, 2.067, 21.676], [3.302, 8.564, 23.259], [1.524, 5.821, 16.289], [8.259, 9.37, 17.009], [1.515, 8.413, 19.307], [8.542, 1.091, 20.001], [8.549, 4.461, 23.682], [9.781, 3.881, 18.768], [10.303, 10.038, 21.872], [3.013, 0.462, 18.014], [6.642, 8.43, 12.766], [6.8, 4.785, 21.867], [1.163, 4.899, 17.986], [0.568, 8.987, 16.156], [5.052, 7.266, 23.626], [3.3, 7.315, 21.672], [10.312, 7.317, 21.673], [7.065, 1.051, 17.874], [8.55, 5.9, 22.155], [1.662, 1.246, 15.448], [3.298, 4.787, 21.87], [8.551, 0.65, 22.159], [5.053, 9.708, 23.684], [8.55, 9.71, 23.685], [1.553, 9.713, 23.689], [7.526, 0.417, 15.902], [5.124, 6.256, 19.993], [10.525, 7.477, 19.732], [4.311, 4.765, 14.346], [3.16, 9.311, 15.778], [10.739, 1.034, 17.797], [4.008, 0.967, 16.136], [4.884, 5.361, 16.249], [5.729, 10.111, 15.818], [0.502, 0.381, 13.207], [0.392, 4.828, 14.806], [6.716, 6.477, 17.94], [1.758, 3.222, 19.138], [5.093, 7.886, 16.294], [10.472, 2.901, 13.565], [7.023, 7.416, 15.098], [6.729, 7.06, 19.68], [9.158, 7.89, 15.655], [1.558, 9.339, 14.27], [8.236, 6.112, 19.997], [9.403, 1.595, 15.664], [10.162, 6.527, 18.253]]}, "run_times": ["melt and quench of 2 cells with the learned potential PET-MAD, 64 runs (165 atoms): 2,286 to 6,324 s each on 4 vCPUs (AMD EPYC, Intel Xeon).", "r²SCAN relaxation, 128 runs (165 atoms): 93 to 1,275 s each on 16 vCPUs (AMD EPYC, Intel Xeon).", "HSE06 single point, 4 runs (165 atoms): 415 to 929 s each on 16 vCPUs (AMD EPYC, Intel Xeon)."]}